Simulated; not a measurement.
{"formula": "Ni2VO3(PO4)", "space_group": "Cm", "property": "refractive index and optical absorption", "method": {"name": "r²SCAN+U by independent particles, moved to HSE06's gap, without excitons, local fields, phonons or spin–orbit coupling", "program": "dft", "known_error": "We have no test on magnets, and in our tests on 54 other crystals with direct gaps over 1.2 eV, it missed the refractive index measured below the gap by 3% on average."}, "notes": ["In a magnet one shift for all transitions is crude, and those within an ion's own shell, which colour many such crystals, are missing.", "The onsets share the error of HSE06's gap. In our tests on 44 magnetic insulators of 3d metals, HSE06 missed the measured gap, mostly an edge of absorption, by 0.7 eV on average, and was usually too wide.", "The remaining notes are on the crystal's structure and ground state.", "In our tests on oxides of divalent Mn or Ni, the gap in r²SCAN with a U was mostly too narrow, by up to 1.8 eV.", "r²SCAN+U can choose the wrong magnetic order, or give one to a crystal that really has none."], "structure": {"cell": {"a": 6.29, "b": 8.38, "c": 4.728, "beta": 102.01}, "sites": [["Ni", "4b", 0, 0.1858, 0], ["V", "2a", 0.2584, 0, 0.5961], ["P", "2a", 0.7313, 0, 0.4045], ["O", "2a", 0.1291, 0, 0.2392], ["O", "2a", 0.5309, 0, 0.5425], ["O", "2a", 0.9213, 0, 0.6756], ["O", "4b", 0.2335, 0.3485, 0.2237], ["O", "4b", 0.2624, 0.1729, 0.7867]], "relaxed_in": "r²SCAN+U (U = 2.4 eV on Ni and 1 eV on V)", "starting_structure": "a calculated one from the Open Quantum Materials Database"}, "values": {"refractive_index_at_long_wavelengths": 2.03, "electronic_permittivity": 4.11, "refractive_index_at_589_nm": 2.1, "refractive_index_at_589_nm_by_polarisation": {"at 4° from a": 2.03, "along b": 2.12, "nearly perpendicular to the ab plane": 2.14}, "birefringence_at_long_wavelengths": 0.101, "birefringence_at_589_nm": 0.117, "abbe_number": 19, "onset_of_direct_absorption_at_1_per_μm_eV": 3.8, "onset_above_band_gap_eV": 0.14, "onset_of_direct_absorption_at_10_per_μm_eV": 3.88, "direct_absorption_at_589_nm_per_μm": 0, "efficiency_of_an_ideal_solar_cell_0.5_μm_thick_by_direct_absorption_percent": 0.2}, "ground_state": {"method": "r²SCAN+U", "program": "dft", "energy_above_hull_meV_per_atom": 20, "magnetic_order": "antiferromagnetic"}, "notes_on_the_results": {"notes": ["Every transition is moved up by 1.08 eV, which makes the least direct gap 3.80 eV, as in HSE06. The band gap in HSE06 is 3.66 eV, and without phonons nothing is absorbed between the two.", "The transition across r²SCAN+U's least direct gap is weak: its Kane energy 2|p|²/m is 0.27 eV, as a mean over polarisations. No transition at that point up to 3.0 eV higher has a mean Kane energy of 1 eV. But absorption is strong just above that gap, so the transition across the least direct gap doesn't describe the edge.", "The polarisations' onsets lie close together: their spread, from where one reaches 1 per μm to where all do, is 0.02 eV.", "Up to 11 eV, the mean ε₂, smoothed, has peaks of 3.5 at 4.7 eV and 4.3 at 6.6 eV."]}, "run_times": {"this_property": ["HSE06 single point with band energies (22 atoms, 45 k-points, bands at 12 k-points, spin-polarised): 93 s on 16 vCPUs (AMD EPYC).", "r²SCAN+U single point with independent-particle optics, 2 runs (22 atoms, 162 k-points, spin-polarised): 71 s (1 k-point for the optics, 63 empty bands) and 20 min (88 empty bands) on 16 vCPUs.", "Together these used 6.0 vCPU-hours."]}}